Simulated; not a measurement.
{"formula": "CaZr(SO4)3", "space_group": "R3c", "property": "infrared spectrum", "method": {"name": "r²SCAN, from the harmonic vibrations at Γ and the Born charges", "program": "dft", "known_error": "In our tests of r²SCAN on 200 measured infrared and Raman lines of 41 crystals, half of the frequencies were within 1.6% and nine in ten within 7%, soft ones worst, but no intensity was compared with a measurement."}, "notes": ["By symmetry, the optical modes are 16A1 + 33E, seen in both Raman and infrared spectra; and 17A2, seen in neither.", "Only a few kinds of bond are examined in naming a mode's motion, so it may also stretch others.", "The lines are at their harmonic, transverse frequencies. Stability away from Γ wasn't calculated. Intensities are areas, averaged over directions and for a mole of the formula as it's written. A relative one has the largest as 100, and is null where symmetry forbids the line. Brackets give the direction of the field that is absorbed. Only the main shares of the kinetic energy are given.", "The remaining notes are on the crystal's structure and ground state.", "The gap in r²SCAN is typically 20 to 30% too narrow, by our tests."], "caution": "Some of these results are doubtful; see the notes after them.", "values": {"infrared_active_lines": 49, "strongest_line_cm-1": 945, "its_intensity_km_per_mol": 3416, "total_intensity_km_per_mol": 17113, "highest_polar_longitudinal_frequency_cm-1": 1325, "lines": [{"frequency_cm-1": 40, "symmetry": "E (⊥ c)", "relative_intensity": 0, "raman_active": true, "kinetic_energy": "O 94%", "motion": "turns SO₄ groups"}, {"frequency_cm-1": 50, "symmetry": "A2", "relative_intensity": null, "raman_active": false, "kinetic_energy": "O 93%", "motion": "turns SO₄ groups"}, {"frequency_cm-1": 69, "symmetry": "E (⊥ c)", "relative_intensity": 0, "raman_active": true, "kinetic_energy": "O 92%", "motion": "turns SO₄ groups"}, {"frequency_cm-1": 86, "symmetry": "A1 (∥ c)", "relative_intensity": 0, "raman_active": true, "kinetic_energy": "O 89%", "motion": "turns SO₄ groups"}, {"frequency_cm-1": 93, "symmetry": "A2", "relative_intensity": null, "raman_active": false, "kinetic_energy": "O 70%, S 22%", "motion": "shifts SO₄ groups"}, {"frequency_cm-1": 93, "symmetry": "A1 (∥ c)", "relative_intensity": 0, "raman_active": true, "kinetic_energy": "O 59%, S 25%", "motion": "shifts SO₄ groups"}, {"frequency_cm-1": 94, "symmetry": "E (⊥ c)", "relative_intensity": 0, "raman_active": true, "kinetic_energy": "O 89%", "motion": "turns SO₄ groups"}, {"frequency_cm-1": 99, "symmetry": "E (⊥ c)", "relative_intensity": 0, "raman_active": true, "kinetic_energy": "O 60%, S 21%", "motion": "shifts SO₄ groups"}, {"frequency_cm-1": 112, "symmetry": "E (⊥ c)", "relative_intensity": 0, "raman_active": true, "kinetic_energy": "O 70%, S 20%", "motion": "shifts SO₄ groups"}, {"frequency_cm-1": 120, "symmetry": "A1 (∥ c)", "relative_intensity": 0, "raman_active": true, "kinetic_energy": "O 69%, S 23%", "motion": "shifts SO₄ groups"}, {"frequency_cm-1": 122, "symmetry": "E (⊥ c)", "relative_intensity": 0, "raman_active": true, "kinetic_energy": "O 74%, S 17%"}, {"frequency_cm-1": 126, "symmetry": "A2", "relative_intensity": null, "raman_active": false, "kinetic_energy": "O 80%, S 17%"}, {"frequency_cm-1": 130, "symmetry": "E (⊥ c)", "relative_intensity": 0, "raman_active": true, "kinetic_energy": "O 73%, S 17%"}, {"frequency_cm-1": 137, "symmetry": "A1 (∥ c)", "relative_intensity": 0, "raman_active": true, "kinetic_energy": "O 76%", "motion": "turns SO₄ groups"}, {"frequency_cm-1": 147, "symmetry": "E (⊥ c)", "relative_intensity": 0, "raman_active": true, "kinetic_energy": "O 86%", "motion": "turns SO₄ groups"}, {"frequency_cm-1": 153, "symmetry": "A2", "relative_intensity": null, "raman_active": false, "kinetic_energy": "O 93%", "motion": "turns SO₄ groups"}, {"frequency_cm-1": 164, "symmetry": "E (⊥ c)", "relative_intensity": 5, "raman_active": true, "kinetic_energy": "O 69%, Zr 26%", "motion": "turns SO₄ groups"}, {"frequency_cm-1": 178, "symmetry": "E (⊥ c)", "relative_intensity": 0, "raman_active": true, "kinetic_energy": "O 71%, S 25%", "motion": "shifts SO₄ groups"}, {"frequency_cm-1": 180, "symmetry": "A1 (∥ c)", "relative_intensity": 4, "raman_active": true, "kinetic_energy": "O 81%, Zr 16%", "motion": "turns SO₄ groups"}, {"frequency_cm-1": 192, "symmetry": "A2", "relative_intensity": null, "raman_active": false, "kinetic_energy": "O 58%, S 23%, Ca 18%", "motion": "shifts SO₄ groups"}, {"frequency_cm-1": 224, "symmetry": "A2", "relative_intensity": null, "raman_active": false, "kinetic_energy": "Zr 43%, Ca 25%, O 25%"}, {"frequency_cm-1": 234, "symmetry": "E (⊥ c)", "relative_intensity": 0, "raman_active": true, "kinetic_energy": "Zr 59%, Ca 20%, O 20%"}, {"frequency_cm-1": 260, "symmetry": "A1 (∥ c)", "relative_intensity": 11, "raman_active": true, "kinetic_energy": "Ca 63%, O 32%"}, {"frequency_cm-1": 265, "symmetry": "E (⊥ c)", "relative_intensity": 6, "raman_active": true, "kinetic_energy": "Ca 64%, Zr 19%, O 16%"}, {"frequency_cm-1": 270, "symmetry": "A2", "relative_intensity": null, "raman_active": false, "kinetic_energy": "Zr 42%, Ca 41%"}, {"frequency_cm-1": 271, "symmetry": "E (⊥ c)", "relative_intensity": 26, "raman_active": true, "kinetic_energy": "Ca 53%, O 39%"}, {"frequency_cm-1": 279, "symmetry": "E (⊥ c)", "relative_intensity": 10, "raman_active": true, "kinetic_energy": "O 79%"}, {"frequency_cm-1": 289, "symmetry": "A1 (∥ c)", "relative_intensity": 26, "raman_active": true, "kinetic_energy": "O 69%, Zr 28%", "motion": "stretches Zr–O"}, {"frequency_cm-1": 297, "symmetry": "E (⊥ c)", "relative_intensity": 30, "raman_active": true, "kinetic_energy": "O 68%, Zr 22%", "motion": "stretches Zr–O"}, {"frequency_cm-1": 343, "symmetry": "A2", "relative_intensity": null, "raman_active": false, "kinetic_energy": "O 84%, S 16%", "motion": "shifts SO₄ groups"}, {"frequency_cm-1": 413, "symmetry": "E (⊥ c)", "relative_intensity": 0, "raman_active": true, "kinetic_energy": "O 100%", "motion": "bends SO₄ groups"}, {"frequency_cm-1": 432, "symmetry": "E (⊥ c)", "relative_intensity": 0, "raman_active": true, "kinetic_energy": "O 99%", "motion": "bends SO₄ groups"}, {"frequency_cm-1": 434, "symmetry": "A2", "relative_intensity": null, "raman_active": false, "kinetic_energy": "O 96%", "motion": "bends SO₄ groups"}, {"frequency_cm-1": 437, "symmetry": "A1 (∥ c)", "relative_intensity": 0, "raman_active": true, "kinetic_energy": "O 100%", "motion": "bends SO₄ groups"}, {"frequency_cm-1": 440, "symmetry": "E (⊥ c)", "relative_intensity": 0, "raman_active": true, "kinetic_energy": "O 99%", "motion": "bends SO₄ groups"}, {"frequency_cm-1": 446, "symmetry": "E (⊥ c)", "relative_intensity": 0, "raman_active": true, "kinetic_energy": "O 98%", "motion": "bends SO₄ groups"}, {"frequency_cm-1": 450, "symmetry": "A1 (∥ c)", "relative_intensity": 0, "raman_active": true, "kinetic_energy": "O 99%", "motion": "bends SO₄ groups"}, {"frequency_cm-1": 450, "symmetry": "A2", "relative_intensity": null, "raman_active": false, "kinetic_energy": "O 97%", "motion": "bends SO₄ groups"}, {"frequency_cm-1": 581, "symmetry": "E (⊥ c)", "relative_intensity": 0, "raman_active": true, "kinetic_energy": "O 73%, S 27%", "motion": "bends SO₄ groups"}, {"frequency_cm-1": 587, "symmetry": "A1 (∥ c)", "relative_intensity": 1, "raman_active": true, "kinetic_energy": "O 71%, S 27%", "motion": "bends SO₄ groups"}, {"frequency_cm-1": 592, "symmetry": "E (⊥ c)", "relative_intensity": 4, "raman_active": true, "kinetic_energy": "O 72%, S 26%", "motion": "bends SO₄ groups"}, {"frequency_cm-1": 594, "symmetry": "A2", "relative_intensity": null, "raman_active": false, "kinetic_energy": "O 76%, S 24%", "motion": "bends SO₄ groups"}, {"frequency_cm-1": 606, "symmetry": "E (⊥ c)", "relative_intensity": 0, "raman_active": true, "kinetic_energy": "O 58%, S 42%", "motion": "bends SO₄ groups"}, {"frequency_cm-1": 621, "symmetry": "E (⊥ c)", "relative_intensity": 0, "raman_active": true, "kinetic_energy": "O 64%, S 32%", "motion": "bends SO₄ groups"}, {"frequency_cm-1": 621, "symmetry": "A1 (∥ c)", "relative_intensity": 0, "raman_active": true, "kinetic_energy": "O 65%, S 31%", "motion": "bends SO₄ groups"}, {"frequency_cm-1": 622, "symmetry": "A2", "relative_intensity": null, "raman_active": false, "kinetic_energy": "O 65%, S 35%", "motion": "bends SO₄ groups"}, {"frequency_cm-1": 648, "symmetry": "A1 (∥ c)", "relative_intensity": 2, "raman_active": true, "kinetic_energy": "O 69%, S 31%", "motion": "bends SO₄ groups"}, {"frequency_cm-1": 650, "symmetry": "E (⊥ c)", "relative_intensity": 0, "raman_active": true, "kinetic_energy": "O 71%, S 28%", "motion": "bends SO₄ groups"}, {"frequency_cm-1": 659, "symmetry": "E (⊥ c)", "relative_intensity": 1, "raman_active": true, "kinetic_energy": "O 72%, S 25%", "motion": "bends SO₄ groups"}, {"frequency_cm-1": 660, "symmetry": "A2", "relative_intensity": null, "raman_active": false, "kinetic_energy": "O 71%, S 25%", "motion": "bends SO₄ groups"}, {"frequency_cm-1": 937, "symmetry": "E (⊥ c)", "relative_intensity": 50, "raman_active": true, "kinetic_energy": "O 61%, S 39%", "motion": "stretches S–O antisymmetrically"}, {"frequency_cm-1": 943, "symmetry": "A1 (∥ c)", "relative_intensity": 84, "raman_active": true, "kinetic_energy": "O 57%, S 43%", "motion": "stretches S–O antisymmetrically"}, {"frequency_cm-1": 945, "symmetry": "E (⊥ c)", "relative_intensity": 100, "raman_active": true, "kinetic_energy": "O 60%, S 40%", "motion": "stretches S–O antisymmetrically"}, {"frequency_cm-1": 1000, "symmetry": "E (⊥ c)", "relative_intensity": 7, "raman_active": true, "kinetic_energy": "O 85%", "motion": "stretches S–O"}, {"frequency_cm-1": 1009, "symmetry": "A2", "relative_intensity": null, "raman_active": false, "kinetic_energy": "O 86%", "motion": "stretches S–O"}, {"frequency_cm-1": 1022, "symmetry": "E (⊥ c)", "relative_intensity": 9, "raman_active": true, "kinetic_energy": "O 89%", "motion": "stretches S–O"}, {"frequency_cm-1": 1068, "symmetry": "A1 (∥ c)", "relative_intensity": 0, "raman_active": true, "kinetic_energy": "O 98%", "motion": "stretches S–O symmetrically"}, {"frequency_cm-1": 1169, "symmetry": "E (⊥ c)", "relative_intensity": 13, "raman_active": true, "kinetic_energy": "O 73%, S 27%", "motion": "stretches S–O"}, {"frequency_cm-1": 1174, "symmetry": "A2", "relative_intensity": null, "raman_active": false, "kinetic_energy": "O 69%, S 31%", "motion": "stretches S–O antisymmetrically"}, {"frequency_cm-1": 1178, "symmetry": "A2", "relative_intensity": null, "raman_active": false, "kinetic_energy": "O 66%, S 34%", "motion": "stretches S–O antisymmetrically"}, {"frequency_cm-1": 1180, "symmetry": "E (⊥ c)", "relative_intensity": 29, "raman_active": true, "kinetic_energy": "O 70%, S 30%", "motion": "stretches S–O antisymmetrically"}, {"frequency_cm-1": 1246, "symmetry": "A1 (∥ c)", "relative_intensity": 0, "raman_active": true, "kinetic_energy": "O 64%, S 36%", "motion": "stretches S–O antisymmetrically"}, {"frequency_cm-1": 1262, "symmetry": "E (⊥ c)", "relative_intensity": 6, "raman_active": true, "kinetic_energy": "O 57%, S 43%", "motion": "stretches S–O antisymmetrically"}, {"frequency_cm-1": 1275, "symmetry": "A1 (∥ c)", "relative_intensity": 35, "raman_active": true, "kinetic_energy": "O 57%, S 43%", "motion": "stretches S–O antisymmetrically"}, {"frequency_cm-1": 1284, "symmetry": "E (⊥ c)", "relative_intensity": 35, "raman_active": true, "kinetic_energy": "O 56%, S 44%", "motion": "stretches S–O antisymmetrically"}, {"frequency_cm-1": 1355, "symmetry": "A2", "relative_intensity": null, "raman_active": false, "kinetic_energy": "O 57%, S 43%", "motion": "stretches S–O antisymmetrically"}]}, "structure": {"cell": {"a": 8.993, "c": 23.618}, "sites": [["Ca", "6a", 0, 0, -0.0044], ["Zr", "6a", 0, 0, 0.2075], ["S", "18b", 0.0682, 0.3731, 0.2728], ["O", "18b", 0.0283, 0.2073, 0.5582], ["O", "18b", 0.0747, 0.2132, 0.2585], ["O", "18b", 0.0958, 0.4373, 0.6237], ["O", "18b", 0.1906, 0.4527, 0.3218]], "relaxed_in": "r²SCAN", "starting_structure": "a calculated one from the Materials Project"}, "ground_state": {"method": "r²SCAN", "program": "dft", "energy_above_hull_meV_per_atom": 2, "magnetic_order": "none"}, "notes_on_the_results": {"notes": ["The second strongest line, at 943 cm⁻¹, is 84% as strong as the strongest, so a small error could make them change places.", "The Born charges, as means over directions and each element's atoms, are 2.68 for Ca, 5.77 for Zr, 4.18 for S and −1.75 for O. A line's dipole needn't follow from the mean Born charges, since their principal values run from 3.21 to 5.63 for S and from −4.57 to −0.77 for O."]}, "run_times": {"this_property": ["r²SCAN DFPT Γ-point phonons, permittivity and Born charges with their ground state (34 atoms, 16 k-points, further k-points of its own for the field's response): 83 s on 16 vCPUs (AMD EPYC)."]}}